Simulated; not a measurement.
{"formula": "TiCrSi", "space_group": "P-62m", "property": "electric field gradients and quadrupole couplings", "method": {"name": "r²SCAN", "program": "dft", "known_error": "In our tests on 74 crystals, none a known magnet or with a U, 83 quadrupole couplings lay typically 10% from the measured ones, but small ones can be far off, and in four salts with nearly degenerate d orbitals Fe's Mössbauer splittings were mostly 1.6 to 3 times too large."}, "notes": ["The gradients are for atoms at rest. Vzz is the tensor's principal value of largest size. A coupling is the size of eQVzz/h, for the isotope's tabulated quadrupole moment Q (Stone, IAEA, INDC(NDS)-0833, 2021). A site's number counts its element's sites in the structure's order.", "The gradients are those of the magnetic state, whose order, uneven filling of the orbitals or slight distortion can give a site a gradient or an asymmetry that the structure's symmetry forbids. Where it makes a site's atoms differ, the largest is given. An NQR line leaves out the hyperfine field of that order, which would split it.", "The remaining notes are on the crystal's structure and ground state.", "r²SCAN puts the magnetic metals Cr, Fe and Co too low in energy beside many of their compounds, so one that has been made can seem unstable, most of all where that element is among its competing phases.", "r²SCAN can give a metal moments that are too large, or that the real one lacks, and can choose the wrong order."], "caution": "Some of these results are doubtful; see the notes after them.", "structure": {"cell": {"a": 6.585, "c": 3.319}, "sites": [["Ti", "3f", 0.4066, 0, 0], ["Cr", "3g", 0.7456, 0, 0.5], ["Si", "1a", 0, 0, 0], ["Si", "2d", "1/3", "2/3", 0.5]], "relaxed_in": "r²SCAN", "starting_structure": "a calculated one from the Open Quantum Materials Database"}, "values": {"sites": {"Ti": {"Vzz_1e21_V_per_m2": 1.39, "asymmetry": 0.11, "Vzz_axis": "at right angles to c", "isotope": "49Ti", "quadrupole_coupling_size_MHz": 8.3, "highest_NQR_line_MHz": 1.78}, "Cr": {"Vzz_1e21_V_per_m2": 3.7, "asymmetry": 0.03, "isotope": "53Cr", "quadrupole_coupling_size_MHz": 13.4, "highest_NQR_line_MHz": 6.71}, "Si1": {"Vzz_1e21_V_per_m2": -0.51, "asymmetry": 0.0}, "Si2": {"Vzz_1e21_V_per_m2": 2.27, "asymmetry": 0.0}}}, "ground_state": {"method": "r²SCAN", "program": "dft", "energy_above_hull_meV_per_atom": 1, "magnetic_order": "ferromagnetic"}, "notes_on_the_results": {"notes": ["Among the atoms of Ti, Vzz lies along 3 different directions.", "At Cr, Si1 and Si2, a coarser mesh of k-points may change the gradient by up to a quarter, or by 0.04 × 10²¹ V/m² where it is small."]}, "run_times": {"this_property": ["r²SCAN single point with electric field gradients, 2 runs (9 atoms, spin-polarised): 53 s (1,900 k-points) and 1.8 min (4,225 k-points) on 16 vCPUs (AMD EPYC)."]}}